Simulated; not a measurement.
{"formula": "MgMn3Fe3P4", "space_group": "P-6m2", "property": "relaxed structure and formation energy", "method": {"name": "r²SCAN", "program": "dft", "known_error": "On magnetic metals in our tests, it missed measured formation enthalpies by 0.08 eV per atom and volumes by 2% on average. Its competing phases and elements may have used any of our builds. Put on one zero, their energies agreed within 0.13 meV per atom in nine of ten, but about one magnetic run in fifty ended in another state."}, "notes": ["A learned potential took the relaxation's first steps, and DFT finished it. No distortion of lower symmetry was looked for, except any that an order of spins or orbitals brings, so the crystal may be unstable against one.", "The hull is built from a list of measured and predicted phases of these elements, in the same method. Most of those were relaxed by a learned potential and then loosely by DFT, which in a few left the potential's cell as it was.", "In our tests the cohesive energies of 22 transition metals missed by 0.4 eV per atom on average, and a compound carries its elements' errors in proportion.", "The states at the Fermi level are averaged over about 0.1 eV.", "A label such as P1 counts that element's sites, in the structure's order.", "Our list of phases has no other structure of this formula, so none was compared.", "r²SCAN puts the magnetic metals Cr, Fe and Co too low in energy beside many of their compounds, so one that has been made can seem unstable, most of all where that element is among its competing phases. In our tests, the formation energies of CoSb, Co₂P, Zr₂Co, HfCo₂, FeGe, FeSi and Cr₃Si lay about 0.1 to 0.2 eV per atom above measured ones, but those of Pt's alloys with Cr or Fe (CrPt₃, FePt, FePt₃ and Fe₃Pt) lay about as far below.", "A non-collinear magnetic order, of which none was calculated, may be lower.", "r²SCAN can give a metal moments that are too large, or that the real one lacks, and can choose the wrong order."], "caution": "Some of these results are doubtful; see the notes after them.", "values": {"formation_energy_eV_per_atom": -0.442, "energy_above_hull_meV_per_atom": 134, "cohesive_energy_eV_per_atom": 3.98, "band_gap_eV": 0.0, "states_at_fermi_level_per_eV_per_atom": 0.41, "unenhanced_sommerfeld_coefficient_mJ_per_K2_per_mol_of_atoms": 0.96, "density_g_per_cm3": 5.71, "volume_Å3_per_atom": 12.72, "magnetic_order": "antiferromagnetic", "kind_of_order_is_decided_in_this_method": true, "net_moment_μB_per_formula_unit": 0.0, "dimensions_of_bonding": 3, "is_polar": false, "nearest_neighbours_Å": {"Mn–P": 2.3, "Fe–P": 2.4, "Mg–P": 2.73}, "neighbours": {"Mg": "6 P at 2.73 Å and 6 Mn at 2.95 Å [MgP₆ trigonal prism]", "Mn": "4 P at 2.30 Å, 4 Fe at 2.70 Å, 2 Mn at 2.74 Å and 2 Mg at 2.95 Å [MnP₄ tetrahedron, angles 93 to 114°]", "Fe": "5 P (1 at 2.40 and 4 at 2.42 Å), 4 Mn at 2.70 Å and 2 Fe at 2.79 Å", "P1": "6 Mn at 2.30 Å and 3 Fe at 2.40 Å", "P2": "2 Mn at 2.30 Å, 4 Fe at 2.42 Å and 2 Mg at 2.73 Å"}, "shortest_distances_of_other_pairs_Å": {"Mg–Mg": 3.34, "Mg–Fe": 3.5}, "lowest_mixture_of_other_formulas": [{"formula": "MnFeP", "space_group": "P-62m", "share_of_atoms": 0.727, "formation_energy_eV_per_atom": -0.536, "structure_is_by_analogy": true}, {"formula": "Mg3P2", "space_group": "Ia-3", "share_of_atoms": 0.151, "formation_energy_eV_per_atom": -0.824, "structure_is_from": "the Materials Project"}, {"formula": "FeP", "space_group": "Pnma", "share_of_atoms": 0.061, "formation_energy_eV_per_atom": -0.45, "structure_is_from": "the Materials Project"}, {"formula": "MnP", "space_group": "Pnma", "share_of_atoms": 0.061, "formation_energy_eV_per_atom": -0.558, "structure_is_from": "the Materials Project"}], "energy_above_that_mixture_meV_per_atom": 134}, "structure": {"cell": {"a": 6.949, "c": 3.345}, "sites": [["Mg", "1a", 0, 0, 0], ["Mn", "3k", 0.2018, 0.7982, 0.5], ["Fe", "3j", 0.533, 0.467, 0], ["P", "1c", "1/3", "2/3", 0], ["P", "3k", 0.8211, 0.1789, 0.5]], "relaxed_in": "r²SCAN", "before_relaxation": {"source": "a calculated one from the Open Quantum Materials Database", "space_group": "P-6m2", "cell": {"a": 6.717, "c": 3.285}, "sites": [["Mg", "1a", 0, 0, 0], ["Mn", "3k", 0.2, 0.8, 0.5], ["Fe", "3j", 0.5383, 0.4617, 0], ["P", "1c", "1/3", "2/3", 0], ["P", "3k", 0.8152, 0.1848, 0.5]]}}, "notes_on_the_results": {"notes": ["Through its 6 P, Mg shares faces with 2 Mg, edges with 6 Mn and 6 Fe, and corners with 12 Fe. Through its 4 P, Mn shares edges with 2 Mg, 2 Mn and 4 Fe, and corners with 8 Mn (Mn–P–Mn 93 to 140°) and 6 Fe. Through its 5 P, Fe shares edges with 2 Mg, 4 Mn and 4 Fe, and corners with 4 Mg, 6 Mn and 6 Fe (Fe–P–Fe 120 to 128°).", "The formation energy is relative to hcp Mg, antiferromagnetic δ-Mn (lower in r²SCAN than its usual form), ferromagnetic bcc Fe and black P (measured enthalpies usually start from red P or else from white P, which lies higher).", "In its magnetic order, a distortion shifts atoms by up to 0.03 Å, which is averaged out in the structure that is given."]}, "run_times": {"relaxation_and_ground_state": ["The learned potential PET-OMat, first guess at the structure, which DFT may not use (11 atoms): 12 s on 4 vCPUs (Intel Xeon).", "r²SCAN single point, 7 runs (11 atoms): from 20 s (432 k-points, light settings) to 65 s (735 k-points, spin-polarised) on 4 vCPUs (Intel Xeon), summing to 4.5 min.", "r²SCAN single point, 18 runs (spin-polarised): from 14 s (11 atoms, 432 k-points, light settings) to 69 s (22 atoms, 360 k-points) on 16 vCPUs, summing to 7.5 min.", "r²SCAN relaxation, 5 runs (spin-polarised): from 11 s (11 atoms, 432 k-points, 7 steps) to 49 s (22 atoms, 144 k-points, 6 steps) on 16 vCPUs, summing to 2.4 min.", "r²SCAN single point with band energies (22 atoms, 360 k-points, bands at 167 k-points, spin-polarised): 2.1 min on 16 vCPUs (Intel Xeon).", "Together these used 3.5 vCPU-hours."]}}